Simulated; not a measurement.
{"formula": "YNi4CuSn2", "space_group": "R-3m", "property": "orbital make-up of the electronic states", "method": {"name": "r²SCAN, with Löwdin's projections of the states", "program": "our DFT code", "known_error": "In our tests on 61 crystals, our DFT code and VASP agreed within 0.05 eV on a centre and 1 point on a share nine times in ten, but another choice of orbitals often changes a share by 10 to 60% of itself, and typically moves a centre by 0.1 eV, or by 0.3 for an early metal's d and 0.7 for a metal's p."}, "notes": ["Our DFT code projects the states on free atoms' orbitals, made orthogonal by Löwdin's method, and our own script averages over energy, so counts and shares are approximate.", "A shell's centre is the mean energy of the middle 80% of its filled states, over all its element's atoms, and its marks are the means around their 10% and 90% points. Its count includes its share of the bonds, so a formally empty shell has one too.", "Energies are from the Fermi level, and states are counted down to −12 eV, or −17 for Y 4d, Sn 5s and Sn 5p. A shell may have gaps between its marks, so its centre is a mean and needn't be a level. Weight in a distant band can pull a mark far out, and the centre too.", "Densities of states are of both spins, and are converged to about 5%, except beside narrow peaks and in dips. Those at the Fermi level are averaged over about 0.1 eV, so beside a steep edge they take in its tail.", "The rest of the states lies in shells that aren't named, such as most elements' outer s, or in no orbital, as between the atoms. Most metals' empty p shells aren't projected on, so their neighbours' counts and shares take in part of that weight.", "The d shell of Y is wide enough to take in part of the neighbours' states, so its weight in the filled states and at the Fermi level can be too high.", "These states are calculated without spin–orbit coupling, which would split Sn 5p."], "values": {"filled_shells": {"Y 4d": {"electrons_per_atom": 2.1, "centre_eV": -2.1, "lower_mark_eV": -6.2, "upper_mark_eV": -0.3}, "Ni 3d": {"electrons_per_atom": 9.0, "centre_eV": -1.81, "lower_mark_eV": -3.4, "upper_mark_eV": -0.9}, "Cu 3d": {"electrons_per_atom": 9.7, "centre_eV": -2.98, "lower_mark_eV": -4.2, "upper_mark_eV": -1.4}, "Sn 5s": {"electrons_per_atom": 1.4, "centre_eV": -8.48, "lower_mark_eV": -10.0, "upper_mark_eV": -4.1}, "Sn 5p": {"electrons_per_atom": 3.1, "centre_eV": -3.82, "lower_mark_eV": -5.9, "upper_mark_eV": -1.1}}, "states_at_the_fermi_level_per_eV_per_atom": 0.51, "mean_states_per_eV_per_atom_in_ranges_from_the_fermi_level": {"−1.5 to 0 eV": 1.35, "−0.3 to 0 eV": 0.54, "0 to 0.3 eV": 0.55, "0 to 1.5 eV": 0.45}, "shares_at_the_fermi_level_percent": {"Ni 3d": 53, "Sn 5p": 17, "Y 4d": 14, "Cu 3d": 4, "Sn 5s": 2, "the rest": 10}, "states_at_the_fermi_level_per_eV_per_atom_of_its_element": {"Y 4d": 0.56, "Ni 3d": 0.55, "Cu 3d": 0.15, "Sn 5s": 0.043, "Sn 5p": 0.35}}, "structure": {"cell": {"a": 4.195, "c": 24.573}, "sites": [["Y", "3a", 0, 0, 0], ["Ni", "6c", 0, 0, 0.1331], ["Ni", "6c", 0, 0, 0.4035], ["Cu", "3b", 0, 0, 0.5], ["Sn", "6c", 0, 0, 0.2402]], "relaxed_in": "r²SCAN", "starting_structure": "a calculated one from the Alexandria database"}, "ground_state": {"method": "r²SCAN", "program": "our DFT code", "energy_above_hull_meV_per_atom": 91, "magnetic_order": "none"}, "notes_on_the_results": {"notes": ["Within 1.5 eV of the Fermi level the density of states, per eV and atom and averaged over about 0.1 eV, is highest (3.28) at the lower end of that range. Within 1.5 eV of the Fermi level it is lowest (0.27) at the upper end of that range."]}, "run_times": {"this_property": ["Our DFT code, r²SCAN single point with density of states (8 atoms, 10×10×10 k-mesh, 18×18×18 k-mesh for the density of states): 32 s on 16 vCPUs (AMD EPYC)."]}}